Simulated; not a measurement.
{"step": "SiH2Br2* → SiH2Br* + Br*", "face": "Mo(110)", "about": "Part of a network of reactions for the thermal atomic layer deposition of Mo on itself. The slab was cut from the crystal at rev-vdW-DF2's lattice (a = 3.149 Å), and is 6.7 Å thick, with its lowest 50% of atoms held. In rev-vdW-DF2's tests of this slab with Cl, CO and an adatom, a finer k-mesh than the energies' moved an energy of adsorption by up to 0.03 eV (1.5%), a wider cell (where the site was the same) by 0.02 eV (0.8%), and more held layers by 0.02 eV (0.9%), where the percentages are of those energies' mean size. ", "method": "Plane-wave PAW DFT in our DFT code. rev-vdW-DF2 made the structures and vibrations, from starts that learned potentials proposed, and r²SCAN+rVV10, optB88-vdW and RPBE are single points on those structures. optB88-vdW is close kin to rev-vdW-DF2, so their agreement shows little, and RPBE has no dispersion, so it binds large fragments too weakly. A star marks what is adsorbed. Each fragment is alone in its cell on a clean face, where a film that grows is crowded and rough. Energies are electronic, with no zero-point energy unless they say so. The slab is Mo64, with its lowest 32 atoms held, in a cell of 1.12 nm² by 25 Å, with a dipole correction. Its k-mesh is 2×2 shifted for structures and 3×3 for energies, which are extrapolated from a Gaussian smearing of 0.2 eV. Each energy had a search for lower electronic states. rev-vdW-DF2's also tested for a magnet, and the other methods have spin only where it found one. Wavenumbers are with the slab held still, so by the reduced mass the stretch of a bond to one of its atoms is too low, by up to about half where that atom is much the lighter. Reactants and products are each at their lowest found, and apart, from runs that aren't among those timed here. For a metal complex that any cycle doses, a whole silane, H2, O2, O3 and N2O, that is only among the forms in which it lands from the gas. Free molecules and solids were relaxed in rev-vdW-DF2 too, in cells and meshes of their own, and each method has one cutoff for them and the slab. Atoms count as bonded within 1.22 times the sum of their covalent radii plus 0.1 Å, and hollows of different stacking aren't told apart.", "search": "The learned potential PET-MAD began 18 scans and 40 guesses with the bonds half made, and refined the lowest, which it also tried at 24 other places. Another learned potential climbed from 32 copies of the lowest tops. A second search began from a low pose of SiH2Br2* that DFT had relaxed. DFT tried 4 of the lowest paths, and a lower one may exist. Moves between sites and conformers are taken to be faster than the step. One calculator jumped between all these structures, which is the likely cause of any warning on its trajectory's energy.", "known_errors": ["Against 15 barriers of small molecules on Ru, Rh, Ir and NiAl, derived from measurements (three are those of functionals that match molecular beams, one of them RPBE), the mean absolute error was 0.41 eV (46% of the mean size) in rev-vdW-DF2, 0.50 (55%) in r²SCAN+rVV10, 0.35 (39%) in optB88-vdW and 0.16 (18%) in RPBE. On average rev-vdW-DF2 put the 7 from the gas 0.56 eV (77%) too low, the 5 splittings on the surface 0.29 eV (31%) too low and the 3 recombinations 0.28 eV (22%) too high. In rev-vdW-DF2, 29 differences between them of over 0.2 eV (0.87 on average) were 58% off, and 86% had the right sign. So rev-vdW-DF2 missed our pass mark (0.2 eV and 25%, with differences under 50% off and 85% right in sign). RPBE met it. Trends between faces are barely tested. No measured case had a halogen, a precursor or a large ligand, or was on Mo or a silicide.", "A random 162 steps were searched again on PET-MAD alone, about three times as hard and from another seed. In rev-vdW-DF2 its top was over 0.1 eV lower (about 14% of a typical barrier) in 24, and that much higher in 11. Only 10 of the lower ones were converged saddles that lead to the products, and those were at most 0.5 eV lower.", "As a test of the program alone, VASP made r²SCAN+rVV10 single points on the same structures for 1099 steps of smaller fragments without spin. Its barriers differed from our DFT code's by a mean 0.004 eV (0.6% of their mean size), and by at most 0.03."], "outcome": "The top is a saddle that was converged on DFT's forces, with a negative curvature along its mode. DFT relaxations from its two sides gave the structures before and after it. Those could stop at 0.05 eV/Å, so either may be a shelf and no true minimum.", "top_above_the_reactants_eV": {"rev-vdW-DF2": 0.08, "r²SCAN+rVV10": 0.17, "optB88-vdW": 0.09, "RPBE": 0.19, "range": "0.11 eV, 83% of their mean size (0.09 eV without RPBE)"}, "top_above_the_free_molecule_eV": {"rev-vdW-DF2": -2.64, "r²SCAN+rVV10": -2.86, "optB88-vdW": -2.49, "RPBE": -1.46, "range": "1.40 eV, 59% of their mean size (0.37 eV without RPBE)", "signs": "agree"}, "reaction_energy_eV": {"rev-vdW-DF2": -1.12, "r²SCAN+rVV10": -1.19, "optB88-vdW": -1.12, "RPBE": -1.16, "range": "0.07 eV, 6% of their mean size (0.07 eV without RPBE)", "signs": "agree"}, "rates": {"about": "By transition-state theory, at kT/h over the highest in free energy of the top and the two sides, with no tunnelling, diffusion or count of equivalent paths. Where two fragments meet, a constant is per site, and is to be multiplied by both coverages. The adsorbate's atoms vibrate harmonically on a rigid slab, with imaginary modes and those under 50 cm⁻¹ raised to that, which understates the entropy of what is loosely bound.", "°C": [200, 300, 400], "forward": {"rev-vdW-DF2_zero_point_change_to_the_top_eV": -0.05, "rev-vdW-DF2_prefactor_over_the_top_at_300_°C_per_s": "4.3e+12", "log10_rate_constant_per_s": {"rev-vdW-DF2": [12.3, 12.4, 12.5], "r²SCAN+rVV10": [11.3, 11.6, 11.8], "optB88-vdW": [12.2, 12.3, 12.4], "RPBE": [11.1, 11.4, 11.7], "range": [1.2, 1.0, 0.8], "range_without_RPBE": [1.0, 0.8, 0.7]}}, "backward": {"rev-vdW-DF2_zero_point_change_to_the_top_eV": -0.05, "rev-vdW-DF2_prefactor_over_the_top_at_300_°C_per_s": "9.3e+12", "log10_rate_constant_per_s": {"rev-vdW-DF2": [0.7, 2.9, 4.4], "r²SCAN+rVV10": [-1.0, 1.5, 3.2], "optB88-vdW": [0.6, 2.8, 4.3], "RPBE": [-0.9, 1.6, 3.3], "range": [1.7, 1.4, 1.2], "range_without_RPBE": [1.7, 1.4, 1.2]}}, "from_the_gas": {"about": "Of an ideal gas that is trapped at every collision, and then either leaves or takes this step, on 15 sites a nm².", "collisions_per_site_and_s_at_10_Pa": [5900.0, 5300.0, 4900.0], "log10_chance_per_collision": {"rev-vdW-DF2": [0.0, 0.0, 0.0], "r²SCAN+rVV10": [0.0, 0.0, 0.0], "optB88-vdW": [0.0, 0.0, 0.0], "RPBE": [0.0, 0.0, 0.0], "range": [0.0, 0.0, 0.0], "range_without_RPBE": [0.0, 0.0, 0.0]}}}, "in_rev-vdW-DF2": {"apart": {"SiH2Br2*": "Br to 1 Mo (×2); Si to 4 Mo; H to 1 Mo (×2)", "Br*": "Br to 3 Mo", "SiH2Br*": "Si to 3 Mo; H to 1 Mo (×2)"}, "along_the_path": {"before": {"eV_against_the_top_on_the_structures_mesh": -0.08, "parting_Si2–Br5_Å": 2.36, "bonded": "Br to 1 Mo (×2); Si to 4 Mo; H to 1 Mo (×2)"}, "top": {"eV_against_the_top_on_the_structures_mesh": 0.0, "parting_Si2–Br5_Å": 2.69, "bonded": "Br to 1 Mo (×2); Si to 4 Mo; H to 1 Mo (×2)"}, "after": {"eV_against_the_top_on_the_structures_mesh": -3.23, "parting_Si2–Br5_Å": 3.89, "bonded": "Br to 3 Mo (×2); Si to 4 Mo; H to 3 Mo (×2)"}}, "at_the_top": {"bonds_to_the_slab_Å": {"Br1–Mo(s)": [2.7], "Si2–Mo(s)": [2.49, 2.49, 2.87, 2.95], "H3–Mo(s)": [1.9], "H4–Mo(s)": [1.9], "Br5–Mo(s)": [2.63]}, "own_bonds_Å": {"Br1–Si2": 2.46, "Si2–H3": 1.67, "Si2–H4": 1.67, "Si2–Br5": 2.69}, "bader_charge_e": -0.95, "bader_charges_e": {"Br1": -0.53, "Si2": 1.06, "H3": -0.49, "H4": -0.49, "Br5": -0.49}, "work_function_eV": {"clean": 4.84, "with_it": 4.8}, "d_band_centre_of_the_bonded_atoms_when_clean_eV": -0.21, "largest_move_of_a_slab_atom_Å": 0.1, "wavenumbers_cm-1": "64i 44 45 53 87 144 178 229 272 465 479 868 927 1371 1384", "structure_Å": "Br1 0.00 0.00 2.79; Si2 -1.88 1.33 1.90; H3 -0.96 2.73 1.91; H4 -2.90 0.00 1.92; Br5 -3.98 2.81 2.69; Mo(s) -0.06 0.04 0.09; Mo(s) -2.86 0.04 0.01; Mo(s) -3.77 2.66 0.07; Mo(s) -0.99 2.68 0.01"}}, "notes": ["Past the top further bonds part, to give 2 Br* + 2 H* + Si*, so the path doesn't end at the equation's products, and any backward rate follows only from detailed balance."], "doubts": ["Some of these results are doubtful; see the notes after them."], "notes_on_the_results": {"doubts": ["On PET-MAD the molecule broke as it landed in 85 of 112 tries, so it probably also has a faster way to split than this one."]}, "run_times": ["a search for a fragment's poses with the learned potential PET-MAD (69 atoms): 376 s on 16 vCPUs (Intel Xeon).", "a search for a step's saddles with the learned potential PET-MAD, 2 runs (69 atoms): 629 to 803 s each on 16 vCPUs (AMD EPYC, Intel Xeon).", "rev-vdW-DF2 search for a saddle and its ends in our DFT code, with the learned potential PET-MAD choosing the steps, 3 runs (69 atoms): 491 to 2,105 s each on 16 vCPUs (AMD EPYC, Intel Xeon).", "rev-vdW-DF2 relaxation of a slab in our DFT code (64 atoms): 29 s on 16 vCPUs (AMD EPYC).", "rev-vdW-DF2 single point on a slab in our DFT code, with a search for lower electronic states, 3 runs (64 to 69 atoms): 20 to 318 s each on 16 vCPUs (AMD EPYC).", "r²SCAN+rVV10 single point on a slab in our DFT code, with a search for lower electronic states, 2 runs (64 to 69 atoms): 166 to 218 s each on 16 vCPUs (AMD EPYC, Intel Xeon).", "optB88-vdW single point on a slab in our DFT code, with a search for lower electronic states, 2 runs (64 to 69 atoms): 41 to 52 s each on 16 vCPUs (AMD EPYC).", "RPBE single point on a slab in our DFT code, with a search for lower electronic states, 2 runs (64 to 69 atoms): 45 to 77 s each on 16 vCPUs (AMD EPYC).", "searches for saddles and their ends with a learned potential, and not DFT (69 atoms): 8 s on one shared H100.", "rev-vdW-DF2 force constants of an adsorbate by finite differences in our DFT code (69 atoms): 367 s on 16 vCPUs (AMD EPYC)."]}